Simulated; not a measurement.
{"formula": "C14H12O2", "space_group": "P-1", "property": "orbital make-up of the electronic states", "method": {"name": "r²SCAN+rVV10, with Löwdin's projections of the states", "program": "our DFT code", "known_error": "In our tests on 61 crystals, our DFT code and VASP agreed within 0.05 eV on a centre and 1 point on a share nine times in ten, but another choice of orbitals often changes a share by 10 to 60% of itself, and typically moves a centre by 0.1 eV, or by 0.3 for an early metal's d and 0.7 for a metal's p."}, "notes": ["Our DFT code projects the states on free atoms' orbitals, made orthogonal by Löwdin's method, and our own script averages over energy, so counts and shares are approximate.", "A shell's centre is the mean energy of the middle 80% of its filled states, over all its element's atoms, and its marks are the means around their 10% and 90% points. Its count includes its share of the bonds, so a formally empty shell has one too.", "What a shell has below the lowest energy that is counted, as in the 2s bands of N, O and F, is left out, so its count can be short.", "Energies are from the valence-band top, and states are counted down to −12 eV. A shell may have gaps between its marks, so its centre is a mean and needn't be a level. Weight in a distant band can pull a mark far out, and the centre too.", "The shares of the highest filled and the lowest empty state are means over any states that are degenerate with them. Those within 0.3 eV can differ, since a flatter band nearby can outweigh that state.", "The rest of the states lies in shells that aren't named, such as most elements' outer s, or in no orbital, as between the atoms.", "The remaining notes are on the crystal's structure and ground state.", "In a crystal of molecules, the gap in r²SCAN+rVV10 was typically 35 to 45% narrower than by G₀W₀ in our tests."], "values": {"filled_shells": {"C 2p": {"electrons_per_atom": 2.8, "centre_eV": -4.32, "lower_mark_eV": -8.9, "upper_mark_eV": -0.7}, "H 1s": {"electrons_per_atom": 0.7, "centre_eV": -5.13, "lower_mark_eV": -9.5, "upper_mark_eV": -2.6}, "O 2p": {"electrons_per_atom": 4.4, "centre_eV": -3.93, "lower_mark_eV": -7.7, "upper_mark_eV": -1.1}}, "shares_within_0.3_eV_of_the_valence_band_top_percent": {"C 2p": 86, "O 2p": 8, "H 1s": 4, "the rest": 1}, "shares_within_0.3_eV_of_the_conduction_band_bottom_percent": {"C 2p": 78, "O 2p": 17, "H 1s": 1, "the rest": 4}, "shares_of_the_highest_filled_state_percent": {"C 2p": 86, "O 2p": 9, "H 1s": 4, "the rest": 1}, "shares_of_the_lowest_empty_state_percent": {"C 2p": 78, "O 2p": 17, "H 1s": 1, "the rest": 4}}, "structure": {"cell": {"a": 8.138, "b": 8.837, "c": 8.893, "alpha": 77.83, "beta": 67.56, "gamma": 64.32}, "sites": [["C", "2i", 0.0122, 0.2898, 0.0841], ["C", "2i", 0.0404, 0.7772, 0.6302], ["C", "2i", 0.0462, 0.2972, 0.2242], ["C", "2i", 0.1027, 0.7912, 0.9122], ["C", "2i", 0.1561, 0.858, 0.6242], ["C", "2i", 0.169, 0.3859, 0.2202], ["C", "2i", 0.1848, 0.8649, 0.766], ["C", "2i", 0.2605, 0.1046, 0.7177], ["C", "2i", 0.3456, 0.8626, 0.1819], ["C", "2i", 0.3707, 0.334, 0.6765], ["C", "2i", 0.3741, 0.6955, 0.2315], ["C", "2i", 0.3965, 0.1671, 0.7291], ["C", "2i", 0.4605, 0.9314, 0.2007], ["C", "2i", 0.4843, 0.4027, 0.6973], ["H", "2i", 0.0155, 0.7737, 0.5198], ["H", "2i", 0.0771, 0.3477, -0.0299], ["H", "2i", 0.0793, 0.5163, 0.2541], ["H", "2i", 0.1273, 0.7979, 1.0216], ["H", "2i", 0.2217, 0.9158, 0.5108], ["H", "2i", 0.2475, 0.3252, 0.307], ["H", "2i", 0.2338, 0.9402, 0.1286], ["H", "2i", 0.2731, 0.3887, 0.0986], ["H", "2i", 0.2599, 0.4089, 0.6216], ["H", "2i", 0.284, 0.6423, 0.2168], ["H", "2i", 0.4412, 0.0602, 0.1595], ["H", "2i", 0.462, 0.5327, 0.6579], ["O", "2i", 0.1203, 0.1908, 0.6762], ["O", "2i", 0.3063, 0.9389, 0.765]], "relaxed_in": "r²SCAN+rVV10", "starting_structure": "a measured one from the Crystallography Open Database"}, "ground_state": {"method": "r²SCAN+rVV10", "program": "our DFT code", "energy_above_hull_meV_per_atom": 175, "magnetic_order": "none"}, "notes_on_the_results": {"notes": ["The remaining notes are on the crystal's structure and ground state.", "Its volume ends 9% smaller than in the measured structure from which it began. The calculation leaves out thermal and zero-point expansion."]}, "run_times": {"this_property": ["Our DFT code, r²SCAN+rVV10 single point with density of states (56 atoms, 48 k-points, 392-point k-mesh for the density of states): 2.1 min on 16 vCPUs (AMD EPYC)."]}}